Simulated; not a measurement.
{"formula": "Zr(HPO4)2", "space_group": "I4_1cd", "property": "refractive index and optical absorption", "method": {"name": "r²SCAN by independent particles, moved to HSE06's gap, without excitons, local fields, phonons or spin–orbit coupling", "program": "dft", "known_error": "In our tests on 54 crystals with direct gaps over 1.2 eV, it missed the refractive index measured below the gap by 3% on average, while Abbe numbers were about a quarter too high, and absorption near the edge was often only half the measured."}, "notes": ["The onsets share the error of HSE06's gap. In our tests on 19 crystals other than halides to which it gave over 6 eV, HSE06 missed the measured gap, mostly an edge of absorption, by 0.65 eV on average, and was usually too narrow.", "The remaining notes are on the crystal's structure and ground state.", "The gap in r²SCAN is typically 20 to 30% too narrow, by our tests."], "values": {"refractive_index_at_long_wavelengths": 1.59, "electronic_permittivity": 2.52, "refractive_index_at_589_nm": 1.6, "refractive_index_at_589_nm_by_polarisation": {"across c": 1.59, "along c": 1.62}, "birefringence_at_long_wavelengths": 0.028, "birefringence_at_589_nm": 0.029, "abbe_number": 53, "onset_of_direct_absorption_at_1_per_μm_eV": 6.6, "onset_above_band_gap_eV": 0.19, "onset_of_direct_absorption_at_10_per_μm_eV": 6.81, "direct_absorption_at_589_nm_per_μm": 0, "efficiency_of_an_ideal_solar_cell_0.5_μm_thick_by_direct_absorption_percent": 0.0}, "structure": {"cell": {"a": 11.334, "c": 10.802}, "sites": [["Zr", "8a", 0, 0, 0], ["H", "16b", 0.2065, 0.2366, 0.3417], ["P", "16b", 0.0393, 0.1963, 0.2528], ["O", "16b", 0.0053, 0.1293, 0.865], ["O", "16b", 0.0173, 0.3177, 0.7475], ["O", "16b", 0.0199, 0.1293, 0.1333], ["O", "16b", 0.1789, 0.21, 0.261]], "relaxed_in": "r²SCAN", "starting_structure": "a measured one from the Crystallography Open Database"}, "ground_state": {"method": "r²SCAN", "program": "dft", "energy_above_hull_meV_per_atom": 2, "magnetic_order": "none"}, "notes_on_the_results": {"notes": ["Every transition is moved up by 1.20 eV, which makes the least direct gap 6.44 eV, as in HSE06. The band gap in HSE06 is 6.42 eV, and without phonons nothing is absorbed between the two.", "The transition across r²SCAN's least direct gap, at Γ, is forbidden or nearly so: its Kane energy 2|p|²/m is under 0.01 eV. The first transition at that point whose mean Kane energy is 1 eV or more lies 0.32 eV higher.", "The polarisations' onsets lie close together: their spread, from where one reaches 1 per μm to where all do, is 0.05 eV.", "Up to 13 eV, the mean ε₂, smoothed by 0.1 eV, has peaks of 2.8 at 7.4 eV, 1.3 at 8.7 eV and 2.5 at 12.5 eV."]}, "run_times": {"this_property": ["HSE06 single point with band energies (52 atoms, 2×2×2 k-mesh, bands at 1 k-point): 62 s on 16 vCPUs (AMD EPYC).", "r²SCAN single point with independent-particle optics (52 atoms, 3×3×3 k-mesh, 314 bands, k·p interpolation between the k-points): 3.4 min on 4 vCPUs (AMD EPYC).", "r²SCAN single point with independent-particle optics (52 atoms, 3×3×3 k-mesh, 1 k-point for the optics, 116 empty bands): 32 s on 16 vCPUs (AMD EPYC).", "Together these used 39 vCPU-minutes."]}}